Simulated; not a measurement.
{"formula": "AgP15", "space_group": "P-1", "property": "Seebeck coefficient against doping and temperature", "of": {"carriers": "holes"}, "method": {"name": "Boltzmann equation at a constant relaxation time, on HSE06's bands with spin–orbit coupling, as our own script fitted them to its levels and r²SCAN's", "program": "The DFT code and BoltzTraP2 26.3.1", "known_error": "In our only tests with gaps over 1 eV in r²SCAN, on three oxides and TiCoSb, whose gaps reach 2.2 eV, it fell short of all 14 measured coefficients, typically by a third. Our checks add no k-points between the lines that a note describes, so a value can occasionally be off by several times what they show, above all where many bands cross near an edge, as in a supercell."}, "notes": ["Each mass is that of one parabolic band with as many holes and the same conductivity or Seebeck coefficient.", "While one sign of carrier conducts, the coefficient depends on how the relaxation time changes with energy, and not on its length. The second set of values has scattering in proportion to the density of states, which in doped crystals missed measurements by more, nearly always falling short, and sometimes had the wrong sign.", "The highest power factor is sought among the dopings of 10¹⁷ to 10²¹ per cm³ that give the coefficient the carriers' own sign, and leave the Fermi level within 0.5 eV of the gap.", "Doping only moves the Fermi level in the static crystal's bands, which is crude at 10²¹ per cm³. Phonon drag and polarons are left out, and whether the crystal can be so doped or so heated isn't calculated.", "The remaining notes are on the crystal's structure and ground state.", "The gap in r²SCAN+rVV10 is typically 20 to 30% too narrow, by our tests."], "caution": "Some of these results are doubtful; see the notes after them.", "structure": {"cell": {"a": 6.986, "b": 8.995, "c": 11.19, "alpha": 100.17, "beta": 99.13, "gamma": 106.04}, "sites": [["Ag", "2i", 0.1678, 0.2753, 0.5006], ["P", "2i", 0.0398, 0.8372, 0.3475], ["P", "2i", 0.0568, 0.4526, 0.2275], ["P", "2i", 0.1099, 0.2362, 0.8538], ["P", "2i", 0.1206, 0.6518, 0.6434], ["P", "2i", 0.1682, 0.8271, 0.0722], ["P", "2i", 0.1813, 0.4949, 0.9027], ["P", "2i", 0.1966, 0.0772, 0.1479], ["P", "2i", 0.2447, 0.6856, 0.3464], ["P", "2i", 0.2684, 0.0797, 0.3506], ["P", "2i", 0.2797, 0.8825, 0.7758], ["P", "2i", 0.3668, 0.5487, 0.6286], ["P", "2i", 0.4112, 0.7758, 0.2101], ["P", "2i", 0.4591, 0.5674, 0.8263], ["P", "2i", 0.449, 0.9979, 0.651], ["P", "2i", 0.4857, 0.177, 0.095]], "relaxed_in": "r²SCAN+rVV10", "starting_structure": "a calculated one from the Materials Project"}, "values": {"net_doping_per_cm3": [1e+18, 1e+19, 1e+20, 1e+21], "seebeck_coefficient_microvolt_per_K": {"300 K": [570, 374, 192, 39], "600 K": [653, 454, 258, 67], "900 K": [686, 488, 290, 92]}, "seebeck_coefficient_with_scattering_by_density_of_states_microvolt_per_K": {"300 K": [488, 293, 122, 40], "600 K": [601, 404, 215, 63], "900 K": [655, 457, 262, 83]}, "seebeck_coefficient_by_axis_microvolt_per_K": {"best conducting": {"300 K": [572, 376, 194, 35], "600 K": [650, 452, 255, 58], "900 K": [678, 479, 280, 78]}, "second": {"300 K": [570, 374, 191, 48], "600 K": [658, 460, 264, 75], "900 K": [693, 494, 296, 94]}, "third": {"300 K": [541, 346, 168, 33], "600 K": [651, 453, 262, 134], "900 K": [749, 553, 361, 218]}}, "conductivity_over_relaxation_time_1e18_per_ohm_m_s": {"300 K": [0.035, 0.35, 3.2, 21], "600 K": [0.026, 0.26, 2.5, 18], "900 K": [0.021, 0.21, 2.0, 15]}, "conductivity_over_relaxation_time_by_axis_1e18_per_ohm_m_s": {"best conducting": {"300 K": [0.065, 0.64, 6.0, 39], "600 K": [0.048, 0.48, 4.6, 32], "900 K": [0.038, 0.38, 3.6, 26]}, "second": {"300 K": [0.037, 0.36, 3.4, 22], "600 K": [0.028, 0.28, 2.7, 20], "900 K": [0.023, 0.23, 2.2, 17]}, "third": {"300 K": [0.0043, 0.042, 0.35, 1.7], "600 K": [0.0027, 0.027, 0.25, 1.8], "900 K": [0.0025, 0.025, 0.24, 2.4]}}, "undoped_seebeck_coefficient_microvolt_per_K": {"900 K": 63}, "undoped_seebeck_coefficient_with_scattering_by_density_of_states_microvolt_per_K": {"900 K": -72}, "undoped_seebeck_coefficient_by_axis_microvolt_per_K": {"best conducting": {"900 K": 313}, "second": {"900 K": 184}, "third": {"900 K": -810}}, "undoped_conductivity_over_relaxation_time_1e18_per_ohm_m_s": {"900 K": 0.00033}, "undoped_conductivity_over_relaxation_time_by_axis_1e18_per_ohm_m_s": {"best conducting": {"900 K": 0.00049}, "second": {"900 K": 0.00033}, "third": {"900 K": 0.00018}}, "undoped_carriers_of_each_sign_per_cm3": {"900 K": 8400000000000000.0}, "fermi_level_below_the_valence_band_top_eV": {"300 K": [-0.1, -0.04, 0.03, 0.15], "600 K": [-0.27, -0.15, -0.03, 0.15], "900 K": [-0.46, -0.28, -0.1, 0.13]}, "conductivity_mass_in_electron_masses": {"300 K": [0.8, 0.81, 0.87, 1.3], "600 K": [1.1, 1.1, 1.1, 1.6], "900 K": [1.3, 1.3, 1.4, 1.8]}, "seebeck_mass_in_electron_masses": {"300 K": [1.8, 1.8, 1.9, 1.3], "600 K": [1.7, 1.7, 1.7, 1.1], "900 K": [1.5, 1.5, 1.4, 1.1]}, "highest_power_factor_over_relaxation_time_1e10_W_per_m_K2_s": {"300 K": 13, "600 K": 20, "900 K": 22}, "doping_at_that_power_factor_per_cm3": {"300 K": 2e+20, "600 K": 3e+20, "900 K": 3e+20}, "seebeck_coefficient_at_that_power_factor_microvolt_per_K": {"300 K": 152, "600 K": 182, "900 K": 191}, "gap_of_these_bands_eV": 1.64}, "ground_state": {"method": "r²SCAN+rVV10", "program": "dft", "energy_above_hull_meV_per_atom": 6, "magnetic_order": "none"}, "notes_on_the_results": {"notes": ["The bands are r²SCAN's, corrected by a fit to HSE06's own levels at 34 k-points. Near the edges the fit misses a point that is left out of it by about 6 meV, on average.", "The bands have a gap of 1.64 eV, against a gap of 1.18 eV in r²SCAN with spin–orbit coupling.", "Within 0.3 eV of their top, the valence bands have maxima at a point near k = (0.02, 0.35, 0.33) (2 valleys). Here k is in the reciprocal axes of the conventional cell. Valleys with a barrier of under 15 meV between them count as one. Where two bands cross, the interpolation can make the crossing look like a valley.", "The sums count the calculated bands' states within 1.2 eV of the band edges, with BoltzTraP2's limit on the Fermi function's argument (fd._FD_XMAX) set to 60. For the second set, our script finds the mean squared velocity at each energy in bins of 0.005 meV, on up to eight randomly shifted k-meshes.", "BoltzTraP2 interpolated the bands from 1,504 k-points that symmetry leaves distinct, and misses further points near the edges by about 1 meV. The crystal's lattice planes lie up to 10.7 Å apart, so each k-point near a band edge was put on a line of 12 across the zone, at right angles to those planes. As a check, the sums were repeated with lines of half as many, and with a Fourier series that is smoother from one line to the next, each time with other random shifts. That changes the given tables of Seebeck coefficients and conductivities by 4% or less, with a coefficient's size taken as at least 86 μV/K and at most 500.", "The undoped values hang on the gap, and the coefficient above all on the assumption that electrons and holes have the same relaxation time. At 900 K the two sets disagree even in its sign, so the bands alone don't settle it. At 900 K they hold only for a perfect crystal, since a real one's defects can outnumber so few carriers. At 300 and 600 K so few carriers cross the gap that they aren't given.", "The values without an axis are for grains of all orientations side by side. In so low a symmetry the axes are the conductivity's principal ones, which are found anew at each doping and temperature. It can conduct under 5% as well along the third as it does at best, so the coefficient there is of little use."]}, "run_times": {"this_property": ["r²SCAN single point (32 atoms, 18 k-points): 20 s on 4 vCPUs (Intel Xeon 6975P-C).", "r²SCAN single point (32 atoms, 72 k-points): 11 s on 16 vCPUs (AMD EPYC).", "r²SCAN single point with band energies, 3 runs (32 atoms, 18 k-points): from 8 s (bands at 15 k-points) to 38 s (bands at 78 k-points) on 16 vCPUs, summing to 63 s.", "r²SCAN single point with band energies (32 atoms, 18 k-points, bands at 30 k-points): 3 s on one H100 GPU.", "r²SCAN single point with band energies (32 atoms, 18 k-points, bands at 15 k-points): 80 s on 4 vCPUs (AMD EPYC 7R43).", "r²SCAN+SOC single point with band energies, 12 runs (32 atoms, 18 k-points): from 18 s (bands at 4 k-points) to 1.8 min (bands at 69 k-points) on 16 vCPUs (AMD EPYC), summing to 14 min.", "Gaussian-process model of a hybrid's correction to the bands, 3 runs: 3 to 4 s each on 4 vCPUs (AMD EPYC), summing to 11 s.", "HSE06+SOC single point with band energies, 3 runs (32 atoms, 6 k-points, light settings): from 2.1 min (bands at 9 k-points) to 2.6 min (bands at 12 k-points) on 32 vCPUs (AMD EPYC), summing to 7.0 min.", "r²SCAN+SOC single point with band energies, 14 runs (32 atoms, 18 k-points): from 95 s to 8.8 min (both of those: bands at 71 k-points) on 16 vCPUs (Intel Xeon), summing to 50 min.", "BoltzTraP2, band interpolation and Boltzmann transport, 3 runs (32 atoms, 18 bands): from 14 s to 26 s (both of those: 1,504 irreducible k-points) on 4 vCPUs (AMD EPYC), summing to 58 s.", "BoltzTraP2, band interpolation and search for valleys (32 atoms, 18 bands, 520 irreducible k-points): 5 s on 4 vCPUs (AMD EPYC).", "Together these used 22 vCPU-hours and 3 s of an H100."]}}